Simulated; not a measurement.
{"formula": "Sc8CuTe3", "space_group": "Pm", "property": "magnetic ground state among collinear orders", "method": {"name": "r²SCAN", "program": "dft", "known_error": "On metals with no moment on V to Ni or in an f shell in our tests, it told rightly whether a magnet has a net moment or is an antiferromagnet in 4 of 7, gave moments to 7 of 18 that have no magnetic order, and made weak magnets' moments several times too large. Its competing phases and elements may have used any of our builds. Put on one zero, their energies agreed within 0.13 meV per atom in nine of ten, but about one magnetic run in fifty ended in another state."}, "notes": ["The moments are spins alone, and a site's is that within a sphere whose radius is about 0.4 of its atom's shortest bond.", "A label such as Sc1 counts that element's sites, in the structure's order.", "The values with spin–orbit coupling rest on a further run, with no atom moved and the spins started along c. All the others leave it out.", "The polarisation is averaged over about 0.1 eV."], "caution": "Some of these results are doubtful; see the notes after them.", "structure": {"cell": {"a": 10.73, "b": 3.854, "c": 20.099, "beta": 90.28}, "sites": [["Sc", "1a", 0, 0, 0], ["Sc", "1a", 0.0082, 0, 0.5018], ["Sc", "1a", 0.1463, 0, 0.2382], ["Sc", "1a", 0.2903, 0, 0.8867], ["Sc", "1a", 0.3181, 0, 0.0929], ["Sc", "1a", 0.3774, 0, 0.7097], ["Sc", "1a", 0.4188, 0, 0.3407], ["Sc", "1a", 0.5684, 0, 0.8395], ["Sc", "1a", 0.65, 0, 0.1965], ["Sc", "1a", 0.6887, 0, 0.5952], ["Sc", "1a", 0.7267, 0, 0.3951], ["Sc", "1a", 0.8652, 0, 0.7361], ["Sc", "1b", 0.0737, 0.5, 0.1232], ["Sc", "1b", 0.1321, 0.5, 0.7541], ["Sc", "1b", 0.1902, 0.5, 0.3694], ["Sc", "1b", 0.2186, 0.5, 0.5772], ["Sc", "1b", 0.3643, 0.5, 0.2233], ["Sc", "1b", 0.4987, 0.5, 0.9606], ["Sc", "1b", 0.5074, 0.5, 0.463], ["Sc", "1b", 0.6431, 0.5, 0.7278], ["Sc", "1b", 0.7931, 0.5, 0.0746], ["Sc", "1b", 0.819, 0.5, 0.8691], ["Sc", "1b", 0.8847, 0.5, 0.2533], ["Sc", "1b", 0.9419, 0.5, 0.6244], ["Cu", "1a", 0.1136, 0, 0.6551], ["Cu", "1a", 0.901, 0, 0.1525], ["Cu", "1b", 0.3968, 0.5, 0.8093], ["Te", "1a", 0.0254, 0, 0.8552], ["Te", "1a", 0.2896, 0, 0.4695], ["Te", "1a", 0.7164, 0, 0.9672], ["Te", "1a", 0.9819, 0, 0.3556], ["Te", "1b", 0.2164, 0.5, 0.9946], ["Te", "1b", 0.483, 0.5, 0.6083], ["Te", "1b", 0.5258, 0.5, 0.1054], ["Te", "1b", 0.6153, 0.5, 0.3051], ["Te", "1b", 0.7931, 0.5, 0.498]], "relaxed_in": "r²SCAN", "starting_structure": "a calculated one from the Materials Project"}, "values": {"magnetic_order": "ferrimagnetic", "kind_of_order_is_decided_in_this_method": false, "net_moment_μB_per_formula_unit": 0.0, "site_moments_μB": {"Sc1": 0.04, "Sc6": 0.07, "Sc9": -0.1, "Sc14": 0.07, "Sc17": 0.05, "Sc23": -0.09}, "spin_polarisation_at_fermi_level_percent": 0, "with_spin_orbit": {"net_spin_moment_μB_per_formula_unit": 0.08}, "without_it_on_the_same_k_points": {"net_spin_moment_μB_per_formula_unit": 0.08}, "list_of_orders": [{"order": "weak moments", "energy_meV_per_magnetic_atom": 0}, {"order": "parallel spins", "energy_meV_per_magnetic_atom": 0.6}, {"order": "no moments", "energy_meV_per_magnetic_atom": 1.3}]}, "ground_state": {"method": "r²SCAN", "program": "dft", "energy_above_hull_meV_per_atom": 10}, "notes_on_the_results": {"notes": ["By their coarse meshes of k-points, the list's energies can be several meV off.", "The magnetic order is undecided, since the lowest states are too close to rank with confidence. One of them has a net moment of 0.4 μB per formula unit, and the values are for another. Spins are parallel out to 3.39 Å, and opposed in all of the Sc17–Sc9 pairs at 3.66 Å and in none of the Sc14–Sc14 pairs at 3.85 Å. DFT often gives a metal weak moments that the real one lacks, so this one's may not be real.", "No state is clearly lower than this one, of those found from 13 collinear starts. The list's distances and energies, per magnetic atom, are from rougher runs with fewer k-points, on the structure relaxed from parallel spins. With the full k-points, and relaxed only where that promised a gain, the best other state whose large spins aren't parallel, which has no moments, lies 0.8 meV per magnetic atom higher. One rougher run, whose opposed spins are slight within the atomic spheres, ended 0.1 meV per magnetic atom above parallel spins, and isn't counted among the other states. The atoms that count as magnetic here are 21% of the Sc."]}}